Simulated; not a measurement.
{"formula": "TaSeO5", "space_group": "P1", "property": "Pockels effect", "method": {"name": "r²SCAN perturbation theory for χ⁽²⁾, the Raman tensors, the Born charges and the vibrations at Γ, in a clamped cell at 0 K and at low optical frequency", "program": "The DFT code, with our own scripts for combining those by Veithen, Gonze and Ghosez's formula", "known_error": "In our tests on ten bulk crystals with gaps over 1.5 eV in r²SCAN, a main entry was typically 16% from the measured one and 0.6 to 1.3 times it, but three or four times off against films of AlN and GaN, and other entries were rougher."}, "notes": ["r is in Voigt's notation, with x along a and y in the plane of a and b. Symmetry gives the entries that aren't listed, and all change sign in the inverted crystal.", "Each largest value is over all polarisations of the light and directions of the field. The field's sense, which isn't given, is the one that makes r positive, and its parts' signs follow that.", "A field E changes the refractive index n by −n³rE/2.", "The electrons' and the ions' parts are given for the six largest entries only.", "The values leave out spin–orbit coupling.", "The remaining notes are on the crystal's structure and ground state.", "In a wide-gap oxide of Ti, V, Nb, Ta, Mo or W, the gap in r²SCAN is typically 0 to 15% below the measured edge of absorption, by our tests."], "values": {"largest_r_pm_per_V": 5.1, "largest_n3r_pm_per_V": 32.7, "largest_n3r_over_the_permittivity_along_the_field_pm_per_V": 2.7, "of_the_largest_r": {"light_polarised": "at θ = 77° from z and φ = 111° from x", "field": "at θ = 77° from z and φ = 89° from x", "electrons_part_pm_per_V": 1.43, "ions_part_pm_per_V": 3.67, "clamped_permittivity_along_the_field": 12.5, "vibrations_that_give_most": [{"frequency_cm-1": 199, "part_pm_per_V": 0.85, "kinetic_energy": "60% on O, 30% on Ta and 11% on Se"}, {"frequency_cm-1": 517, "part_pm_per_V": 0.65, "kinetic_energy": "79% on O and 19% on Se"}]}, "of_the_largest_n3r_over_the_permittivity": {"light_polarised": "at θ = 80° from z and φ = 109° from x", "field": "at θ = 87° from z and φ = 97° from x", "refractive_index": 1.857, "r_pm_per_V": 5.01, "electrons_part_pm_per_V": 1.45, "ions_part_pm_per_V": 3.56, "clamped_permittivity_along_the_field": 11.9, "vibrations_that_give_most": [{"frequency_cm-1": 199, "part_pm_per_V": 0.75, "kinetic_energy": "60% on O, 30% on Ta and 11% on Se"}, {"frequency_cm-1": 738, "part_pm_per_V": 0.58, "kinetic_energy": "89% on O and 11% on Se"}]}, "r_pm_per_V": {"r22": 4.26, "r53": -2.48, "r51": 2.45, "r11": -2.16, "r62": -2.01, "r43": 1.72, "r12": -0.87, "r63": -0.6, "r41": 0.59, "r42": 0.53, "r23": -0.45, "r33": 0.44, "r52": -0.42, "r61": -0.4, "r21": 0.23, "r31": 0.18, "r32": -0.15, "r13": -0.09}, "electrons_parts_pm_per_V": {"r22": 1.26, "r53": -0.56, "r51": 0.53, "r11": -0.63, "r62": -0.54, "r43": 0.29}, "ions_parts_pm_per_V": {"r22": 3.0, "r53": -1.92, "r51": 1.92, "r11": -1.53, "r62": -1.47, "r43": 1.43}, "refractive_indices_for_light_polarised": {"at θ = 80° from z and φ = 146° from x": 1.842, "at θ = 61° from z and φ = −118° from x": 1.869, "at θ = 31° from z and φ = 38° from x": 1.925}}, "structure": {"cell": {"a": 5.283, "b": 6.853, "c": 7.199, "alpha": 104.32, "beta": 111.78, "gamma": 104.52}, "sites": [["Ta", "1a", 0, 0, 0], ["Ta", "1a", 0.4033, 0.5065, 0.5097], ["Se", "1a", 0.4036, 0.1203, 0.7352], ["Se", "1a", 0.5758, 0.8408, 0.2468], ["O", "1a", 0.1109, 0.5727, 0.5155], ["O", "1a", 0.2239, 0.1607, 0.8874], ["O", "1a", 0.229, 0.2152, 0.2868], ["O", "1a", 0.272, 0.833, 0.0527], ["O", "1a", 0.5104, 0.3721, 0.7348], ["O", "1a", 0.4649, 0.6073, 0.276], ["O", "1a", 0.7304, 0.053, 0.4652], ["O", "1a", 0.7217, 0.1501, 0.9455], ["O", "1a", 0.7427, 0.7656, 0.7288], ["O", "1a", 0.789, 0.8129, 0.1313]], "relaxed_in": "r²SCAN", "starting_structure": "a calculated one from the Alexandria database"}, "ground_state": {"method": "r²SCAN", "program": "dft", "energy_above_hull_meV_per_atom": 88, "magnetic_order": "none"}, "notes_on_the_results": {"notes": ["The electrons' response keeps r²SCAN's own gap, which is about 3.7 eV on its k-mesh, though a mesh can miss the band edges. The cell is clamped, as above its acoustic resonances, so the part that a piezoelectric strain adds is left out.", "The product n³r is largest for about the same light and field as r."]}, "run_times": {"this_property": ["r²SCAN DFPT Raman tensors and χ⁽²⁾ with their ground state (14 atoms, 3×3×3 k-mesh, 36-point k-mesh for the density and further k-points of its own for the field's response): 3.5 min on 16 vCPUs (Intel Xeon).", "r²SCAN DFPT Γ-point phonons, permittivity and Born charges with their ground state (14 atoms, 48 k-points, further k-points of its own for the field's response): 2.9 min on 4 vCPUs (Intel Xeon Platinum 8488C).", "Together these used 67 vCPU-minutes."]}}